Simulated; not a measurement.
{"formula": "FeScTeO6", "space_group": "P4_2nm", "property": "phonon spectrum", "method": {"name": "harmonic phonons by finite displacements in r²SCAN+U", "program": "The DFT code for the forces and phonopy 4.13 for the interpolation, with our own scripts for the force constants and sums", "known_error": "In our tests of r²SCAN on magnetic insulators, mostly with a U, the highest optical frequency at Γ, without any longitudinal shift, was typically 1% from the measured one and at worst 35% (17 crystals), and the entropy, which lacks the spins' part, up to 22% too low (4)."}, "notes": ["The force constants are from frozen waves at 8 distinct wavevectors, on a superlattice that is at least 9 Å across.", "Its magnetic state has less symmetry than its space group, as has any distortion that comes with it, which can split modes, and where it makes two kinds of one named point, the softer is listed.", "The LO–TO splitting is from Born charges and ε∞ found by perturbation theory with PBEsol+U, on the crystal as relaxed in PBEsol+U, with a U of 3.5 eV on Fe, so the longitudinal modes and the highest frequency are less sure than the rest.", "On a superlattice under 10 Å across the displacements may be off by 5% or more, since it has few of the long waves on which they rest.", "The sums over the modes are given whether or not the crystal survives to each temperature, and leave out anharmonicity, thermal expansion and the spins' part.", "An instability between the calculated wavevectors could be missed, as could a weak one to a uniform strain.", "The Debye temperature is that of a Debye spectrum with the same mean frequency, and can lie far from the usual one, which rests on the sound waves.", "The dispersion's lines are in the reciprocal axes of the conventional cell, and run from Γ up to the wave that doubles the primitive cell. A point with * is interpolated, which is least sure for the lowest branches, and can make a real mode imaginary. At ζ = 0 the longitudinal modes have their shift for that direction. On a superlattice under 10 Å across, a low mode with * can be off by half or more, as one was in our test of HfVGe. The moments make some equivalent directions unlike. Each line is only one of those, and its indices don't say which.", "The values leave out spin–orbit coupling.", "The remaining notes are on the crystal's structure and ground state.", "In our tests on oxides, the gap in r²SCAN with a U missed measured ones by 0.5 eV on average, and was about as often too wide as too narrow.", "r²SCAN+U can choose the wrong magnetic order, or give one to a crystal that really has none."], "values": {"has_imaginary_modes": false, "highest_frequency_cm-1": 782, "optical_frequencies_at_gamma_cm-1": [116, 116, 121, 142, 142, 172, 173, 223, 223, 233, 233, 261, 264, 279, 279, 294, 294, 302, 312, 312, 316, 328, 346, 354, 354, 398, 398, 399, 414, 422, 440, 440, 471, 471, 487, 529, 543, 558, 583, 583, 602, 602, 617, 620, 620, 628, 647, 714, 736, 758, 782], "frequencies_at_zone_boundary_cm-1": {"Z": [68, 68, 76, 76, 144, 144, 148, 148, 158, 158, 208, 208, 242, 242, 247, 247, 279, 279, 284, 284, 292, 292, 331, 331, 346, 346, 367, 367, 398, 398, 408, 408, 440, 440, 469, 469, 502, 502, 551, 551, 581, 581, 606, 606, 618, 618, 618, 618, 659, 659, 736, 736, 776, 776], "M": [100, 100, 114, 114, 136, 136, 137, 137, 199, 199, 210, 210, 243, 243, 255, 255, 272, 272, 292, 292, 299, 299, 320, 320, 343, 343, 353, 353, 397, 397, 408, 408, 425, 425, 474, 474, 495, 495, 505, 505, 519, 519, 588, 588, 601, 601, 617, 617, 711, 711, 733, 733, 769, 769], "A": [107, 107, 113, 113, 124, 125, 181, 189, 208, 208, 218, 218, 239, 240, 240, 246, 259, 259, 268, 270, 270, 277, 318, 321, 355, 362, 362, 375, 401, 401, 408, 408, 435, 438, 474, 474, 481, 488, 501, 501, 510, 530, 586, 586, 609, 609, 612, 612, 708, 711, 734, 739, 765, 769], "X": [123, 123, 152, 152, 168, 168, 168, 168, 176, 176, 198, 198, 237, 237, 241, 241, 257, 257, 280, 281, 299, 299, 322, 322, 341, 341, 377, 377, 387, 387, 389, 389, 449, 449, 463, 463, 484, 485, 521, 521, 529, 529, 600, 600, 632, 632, 668, 668, 693, 693, 724, 724, 775, 776], "R": [132, 132, 153, 153, 163, 163, 167, 167, 194, 194, 197, 197, 233, 233, 243, 243, 268, 268, 273, 273, 292, 292, 299, 299, 347, 347, 369, 369, 389, 389, 396, 396, 446, 446, 472, 472, 493, 493, 519, 519, 526, 526, 601, 601, 632, 632, 658, 658, 694, 694, 740, 740, 764, 764]}, "dispersion_cm-1": {"(ζ, 0, 0)": {"ζ = 0": [0, 0, 0, 116, 117, 121, 142, 143, 172, 173, 223, 231, 233, 251, 261, 264, 279, 286, 294, 302, 305, 312, 316, 328, 331, 346, 354, 384, 398, 399, 408, 414, 422, 440, 440, 471, 487, 507, 529, 543, 558, 583, 583, 602, 604, 617, 620, 628, 647, 714, 736, 758, 758, 782], "ζ = 1/4*": [71, 95, 117, 131, 135, 142, 148, 161, 166, 182, 211, 216, 230, 235, 259, 260, 266, 278, 283, 298, 302, 305, 323, 326, 334, 353, 357, 379, 391, 392, 393, 401, 441, 441, 450, 474, 482, 497, 516, 532, 537, 560, 596, 602, 618, 623, 628, 648, 687, 709, 721, 747, 767, 779], "ζ = 1/2": [123, 123, 152, 152, 168, 168, 168, 168, 176, 176, 198, 198, 237, 237, 241, 241, 257, 257, 280, 281, 299, 299, 322, 322, 341, 341, 377, 377, 387, 387, 389, 389, 449, 449, 463, 463, 484, 485, 521, 521, 529, 529, 600, 600, 632, 632, 668, 668, 693, 693, 724, 724, 775, 776]}, "(ζ, ζ, 0)": {"ζ = 0": [0, 0, 0, 116, 117, 121, 142, 143, 172, 173, 223, 231, 233, 251, 261, 264, 279, 286, 294, 302, 305, 312, 316, 328, 331, 346, 354, 384, 398, 399, 408, 414, 422, 440, 440, 471, 487, 507, 529, 543, 558, 583, 583, 602, 604, 617, 620, 628, 647, 714, 736, 758, 758, 782], "ζ = 1/4*": [75, 93, 123, 135, 150, 156, 166, 172, 182, 183, 190, 221, 222, 238, 240, 260, 265, 280, 282, 295, 305, 305, 315, 323, 343, 343, 360, 370, 379, 390, 400, 412, 427, 451, 460, 472, 485, 494, 506, 518, 542, 549, 588, 604, 608, 618, 621, 667, 684, 709, 722, 743, 768, 779], "ζ = 1/2": [100, 100, 114, 114, 136, 136, 137, 137, 199, 199, 210, 210, 243, 243, 255, 255, 272, 272, 292, 292, 299, 299, 320, 320, 343, 343, 353, 353, 397, 397, 408, 408, 425, 425, 474, 474, 495, 495, 505, 505, 519, 519, 588, 588, 601, 601, 617, 617, 711, 711, 733, 733, 769, 769]}, "(0, 0, ζ)": {"ζ = 0": [0, 0, 0, 116, 116, 121, 142, 142, 172, 173, 223, 223, 233, 233, 261, 264, 279, 279, 294, 294, 312, 312, 316, 320, 328, 354, 354, 354, 397, 398, 399, 414, 440, 440, 471, 471, 487, 519, 540, 558, 583, 583, 602, 602, 614, 620, 620, 628, 647, 657, 727, 736, 766, 782], "ζ = 1/4*": [37, 37, 78, 101, 101, 127, 151, 152, 163, 181, 214, 214, 236, 238, 238, 274, 279, 279, 288, 288, 290, 309, 321, 321, 347, 351, 351, 367, 398, 398, 402, 412, 440, 440, 470, 470, 491, 513, 545, 556, 582, 582, 604, 604, 615, 619, 619, 623, 654, 659, 730, 737, 770, 780], "ζ = 1/2": [68, 68, 76, 76, 144, 144, 148, 148, 158, 158, 208, 208, 242, 242, 247, 247, 279, 279, 284, 284, 292, 292, 331, 331, 346, 346, 367, 367, 398, 398, 408, 408, 440, 440, 469, 469, 502, 502, 551, 551, 581, 581, 606, 606, 618, 618, 618, 618, 659, 659, 736, 736, 776, 776]}}, "density_of_states": {"bin_width_cm-1": 40, "percent_of_modes": [0, 1, 3, 8, 7, 7, 9, 8, 6, 8, 4, 6, 6, 4, 3, 8, 2, 4, 4, 4]}, "mean_frequency_cm-1": 393, "mean_frequency_by_element_cm-1": {"Fe": 239, "Sc": 284, "Te": 256, "O": 459}, "debye_temperature_of_the_mean_frequency_K": 753, "widest_gap_cm-1": 8, "branch_groups": [{"branches": 32, "range_cm-1": [0, 414], "kinetic_energy_percent": {"O": 49, "Fe": 18, "Sc": 17, "Te": 16}}, {"branches": 22, "range_cm-1": [422, 782], "kinetic_energy_percent": {"O": 92}}], "zero_point_energy_meV_per_atom": 73.0, "vibrational_free_energy_meV_per_atom": {"50 K": 73, "100 K": 72, "200 K": 65, "298 K": 52, "600 K": -24, "1000 K": -180}, "vibrational_entropy_J_per_K_mol_atoms": {"50 K": 0.6, "100 K": 3.1, "200 K": 9.9, "298 K": 16.4, "600 K": 31.0, "1000 K": 43.1}, "isochoric_heat_capacity_J_per_K_mol_atoms": {"50 K": 1.6, "100 K": 6.2, "200 K": 13.9, "298 K": 18.3, "600 K": 22.9, "1000 K": 24.1}, "isochoric_specific_heat_at_298_K_J_per_g_K": 0.508, "mean_on_site_force_constant_N_per_m": {"Fe": 222, "Sc": 253, "Te": 697, "O": 230}, "rms_displacement_along_one_axis_at_298_K_Å": {"Fe": 0.064, "Sc": 0.065, "Te": 0.05, "O": 0.074}, "rms_displacement_along_one_axis_at_0_K_Å": {"Fe": 0.039, "Sc": 0.04, "Te": 0.027, "O": 0.054}, "rms_displacement_by_axis_at_298_K_Å": {"Fe": {"c": 0.056, "perpendicular to c": 0.068}, "Sc": {"c": 0.057, "perpendicular to c": 0.068}, "Te": {"c": 0.047, "perpendicular to c": 0.051}, "O": {"c": 0.066, "perpendicular to c": 0.078}}}, "structure": {"cell": {"a": 4.687, "c": 9.28}, "sites": [["Fe", "2a", 0, 0, 0], ["Sc", "2a", 0, 0, 0.3291], ["Te", "2a", 0, 0, 0.6646], ["O", "4c", 0.186, 0.186, 0.8241], ["O", "4c", 0.1942, 0.1942, 0.5103], ["O", "4c", 0.2079, 0.2079, 0.1609]], "relaxed_in": "r²SCAN+U (U = 2.5 eV on Fe)", "starting_structure": "a calculated one from the Alexandria database"}, "ground_state": {"method": "r²SCAN+U", "program": "dft", "energy_above_hull_meV_per_atom": 18, "magnetic_order": "antiferromagnetic"}, "notes_on_the_results": {"notes": ["The optical frequencies at Γ are without the shift of the longitudinal modes, which takes none above the highest.", "The zone's boundary is listed only where a wave doubles the cell. The softest mode there has 41% of its kinetic energy on Te, 24% on O, 18% on Fe and 16% on Sc, and moves the atoms mostly perpendicular to c.", "The forces are those of its calculated antiferromagnetic order at 0 K."]}, "run_times": {"this_property": ["r²SCAN+U single point, 244 runs (spin-polarised): from 29 s (36 atoms, 64 k-points) to 5.4 min (72 atoms, 32 k-points) on 16 vCPUs, summing to 6.1 h.", "PBEsol+U single point (36 atoms, 24 k-points, spin-polarised): 41 s on 4 vCPUs (AMD EPYC).", "PBEsol+U single point (36 atoms, 90 k-points, spin-polarised): 31 s on 16 vCPUs (AMD EPYC).", "PBEsol+U relaxation (36 atoms, 24 k-points, spin-polarised, 5 steps): 19 s on 16 vCPUs (AMD EPYC).", "PBEsol+U single point with band energies, 3 runs (36 atoms, 90 k-points, spin-polarised): from 47 s (bands at 28 k-points) to 2.4 min (bands at 17 k-points) on 16 vCPUs, summing to 4.2 min.", "PBEsol+U DFPT permittivity and Born charges with their ground state (36 atoms, 32 k-points, further k-points of its own for the field's response, spin-polarised): 93 s on 16 vCPUs (AMD EPYC).", "phonopy, phonon spectrum and thermal properties from given force constants (18 atoms): 12 s on 4 vCPUs (Intel Xeon).", "phonopy, phonon density of states from given force constants (18 atoms): 5 s on 4 vCPUs (Intel Xeon).", "phonopy, phonon dispersion from given force constants (18 atoms): 2 s on 4 vCPUs (Intel Xeon).", "Together these used 99 vCPU-hours."]}}